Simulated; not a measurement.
{"formula": "Ba2Ni(OH)6", "space_group": "P2_1/c", "property": "relaxed structure and formation energy", "method": {"name": "r²SCAN+U (U = 2.4 eV on Ni)", "program": "dft", "known_error": "On oxides and halides with a U in our tests, it missed measured formation enthalpies by 0.03 eV per atom and volumes by 1% on average. Its competing phases and elements may have used any of our builds. Put on one zero, their energies agreed within 0.13 meV per atom in nine of ten, but about one magnetic run in fifty ended in another state."}, "notes": ["The hull is built from a list of measured and predicted phases of these elements, in the same method. Most of those were relaxed by a learned potential and then loosely by DFT, which in a few left the potential's cell as it was.", "The energies of the metals with a U, and of O₂, F₂ and Cl₂, each have a shift that is fitted to measured formation enthalpies.", "The formation energy leaves out zero-point energy, which matters with so much hydrogen.", "A label such as O1 counts that element's sites, in the structure's order.", "The formation energy is relative to bcc Ba, Ni's fitted energy, O₂'s fitted energy and H₂ molecules.", "Our list of phases has no other structure of this formula, so none was compared.", "In our tests on oxides of divalent Mn or Ni, the gap in r²SCAN with a U was mostly too narrow, by up to 1.8 eV.", "r²SCAN+U can choose the wrong magnetic order, or give one to a crystal that really has none."], "values": {"formation_energy_eV_per_atom": -1.735, "energy_above_hull_meV_per_atom": 0, "band_gap_eV": 4.16, "gap_is_direct": false, "least_direct_gap_eV": 4.18, "density_g_per_cm3": 4.57, "volume_Å3_per_atom": 10.55, "magnetic_order": "antiferromagnetic", "kind_of_order_is_decided_in_this_method": true, "net_moment_μB_per_formula_unit": 0.0, "dimensions_of_bonding": 3, "is_polar": false, "nearest_neighbours_Å": {"O–H": 0.97, "Ni–O": 2.05, "Ba–O": 2.68}, "neighbours": {"Ba": "8 O at 2.68 to 2.95 Å [1 more O at 3.36 Å]", "Ni": "6 O (2 at 2.05, 2 at 2.09 and 2 at 2.24 Å) [NiO₆ octahedron]", "O1": "1 H at 0.97 Å, 1 Ni at 2.09 Å and 2 Ba at 2.70 and 2.72 Å", "O2 and O3": "1 H at 0.97 Å, 1 Ni at 2.05 to 2.24 Å and 3 Ba at 2.68 to 2.95 Å", "H1 and H3": "1 O at 0.97 Å, facing 1 O at 2.30 Å (O–H···O 152 to 153°)", "H2": "1 O at 0.97 Å, facing 1 O at 2.17 Å (O–H···O 178°)"}, "shortest_distances_of_other_pairs_Å": {"Ba–Ni": 3.44}, "lowest_mixture_of_other_formulas": [{"formula": "Ba(OH)2·H2O", "space_group": "Pmc2_1", "share_of_atoms": 0.533, "formation_energy_eV_per_atom": -1.675, "structure_is_from": "the Materials Project"}, {"formula": "Ba(OH)2", "space_group": "P2_1/c", "share_of_atoms": 0.333, "formation_energy_eV_per_atom": -1.998, "structure_is_from": "the Materials Project"}, {"formula": "NiO", "space_group": "Fm-3m", "share_of_atoms": 0.133, "formation_energy_eV_per_atom": -1.234, "structure_is_from": "the Materials Project"}], "energy_above_that_mixture_meV_per_atom": -11}, "measured": ["Measured at 298 K: a = 6.084 Å, b = 6.181 Å, c = 10.348 Å and β = 125.33° (Chance et al., Inorganic Chemistry, 2013; COD 4336403). The relaxed volume is 0.3% smaller. In the measured cell, the relaxed fractional coordinates put every atom but H within 0.07 Å of its measured place, and every H within 0.21 Å. A measured place of H is often rough, above all where it was found with X-rays, which hardly see H and put it too near the atom that it is bonded to.", "Measured: volume 10.58 Å³/atom (298 K, diffraction)."], "structure": {"cell": {"a": 5.983, "b": 6.26, "c": 10.329, "beta": 125.08}, "sites": [["Ba", "4e", 0.2686, 0.0636, 0.7473], ["Ni", "2a", 0, 0, 0], ["O", "4e", 0.1636, 0.0118, 0.2414], ["O", "4e", 0.2187, 0.7267, 0.0357], ["O", "4e", 0.3415, 0.2056, 0.042], ["H", "4e", 0.2675, 0.1762, 0.4684], ["H", "4e", 0.3194, 0.5801, 0.8075], ["H", "4e", 0.3054, 0.7224, 0.9807]], "relaxed_in": "r²SCAN+U (U = 2.4 eV on Ni)", "before_relaxation": {"source": "a measured one from the Crystallography Open Database", "space_group": "P2_1/c", "cell": {"a": 6.084, "b": 6.181, "c": 10.348, "beta": 125.33}, "sites": [["Ba", "4e", 0.2684, 0.0604, 0.7513], ["Ni", "2a", 0, 0, 0], ["O", "4e", 0.1597, 0.0077, 0.242], ["O", "4e", 0.2221, 0.7244, 0.0384], ["O", "4e", 0.3335, 0.2026, 0.0439], ["H", "4e", 0.28, 0.194, 0.482], ["H", "4e", 0.286, 0.579, 0.796], ["H", "4e", 0.306, 0.704, 0.998]]}}, "notes_on_the_results": {"notes": ["DFT reaches this structure both by itself and after a learned potential has taken the relaxation's first steps. No distortion of lower symmetry was looked for, except any that an order of spins or orbitals brings, so the crystal may be unstable against one.", "Through its 8 O, Ba shares a face with 1 Ni, edges with 4 Ba and 2 Ni, and corners with 6 Ba and 1 Ni. Through its 6 O, Ni shares faces with 2 Ba, edges with 4 Ba, and corners with 2 Ba.", "The relaxed crystal is itself among the listed phases, and the Materials Project or the COD lists a sample in its space group.", "Occupations of the d shells' natural orbitals, out of 1 for each spin, with U = 2.4 eV on Ni: Ni, majority 1.00 × 5 and minority 1.00 × 3, 0.15, 0.12.", "The band gap is indirect, from the zone-boundary point k = (0, 0, 0.5) to the zone-boundary point k = (0.5, 0.5, 0). The least direct gap lies at Γ. Here k is in the reciprocal axes of the conventional cell."]}, "run_times": {"relaxation_and_ground_state": ["The learned potential PET-OMat, first guess at the structure, which DFT may not use (30 atoms): 11 s on 4 vCPUs (Intel Xeon).", "r²SCAN+U single point, 15 runs (spin-polarised): from 8 s (30 atoms, 36 k-points, light settings) to 36 s (30 atoms, 120 k-points) on 16 vCPUs (AMD EPYC), summing to 3.9 min.", "r²SCAN+U single point (30 atoms, 36 k-points, light settings): 13 s on 4 vCPUs (AMD EPYC).", "r²SCAN+U relaxation, 3 runs (30 atoms, spin-polarised): from 16 s (24 k-points, 6 steps) to 36 s (36 k-points, 8 steps) on 16 vCPUs (AMD EPYC), summing to 74 s.", "r²SCAN+U single point with band energies, 2 runs (30 atoms, 120 k-points, spin-polarised): 45 s (bands at 51 k-points) and 61 s (bands at 140 k-points) on 16 vCPUs (AMD EPYC).", "Together these used 1.9 vCPU-hours."]}}